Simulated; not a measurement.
{"formula": "WMo2Te2Se4", "space_group": "P3m1", "property": "band gap", "method": {"name": "HSE06, without phonons or spin–orbit coupling, but for the values that name the coupling", "program": "dft", "known_error": "In our tests on 27 semiconductors to which it gave under 1 eV, HSE06 missed the measured gap by 0.2 eV on average."}, "notes": ["The change that spin–orbit coupling makes to the gap is from HSE06 made self-consistent with it.", "In our tests on 16 gaps under 4 eV, HSE06 with the coupling was 0.2 eV narrower than measured on average, and it can be 1 eV narrower in an ionic crystal."], "structure": {"cell": {"a": 3.375, "c": 20.897}, "sites": [["W", "1a", 0, 0, 0], ["Mo", "1b", "1/3", "2/3", 0.3109], ["Mo", "1b", "1/3", "2/3", 0.6703], ["Te", "1a", 0, 0, 0.5813], ["Te", "1a", 0, 0, 0.7593], ["Se", "1a", 0, 0, 0.2327], ["Se", "1a", 0, 0, 0.3891], ["Se", "1b", "1/3", "2/3", 0.0784], ["Se", "1b", "1/3", "2/3", 0.9215]], "relaxed_in": "r²SCAN+rVV10", "starting_structure": "a calculated one from the Alexandria database"}, "values": {"band_gap_eV": 0.86, "gap_type": "indirect", "valence_top_at": "L", "conduction_bottom_at": "K", "least_direct_gap_eV": 0.95, "least_direct_gap_at": "H", "band_gap_with_spin_orbit_eV": 0.76, "gap_type_with_spin_orbit": "direct, or nearly so", "least_direct_gap_with_spin_orbit_eV": 0.76}, "ground_state": {"method": "r²SCAN+rVV10", "program": "dft", "energy_above_hull_meV_per_atom": 39, "band_gap_eV": 0.6, "band_gap_with_spin_orbit_eV": 0.55, "magnetic_order": "none"}, "run_times": {"this_property": ["HSE06 single point with band energies, 2 runs (9 atoms): 20 s (25 k-points, bands at 3 k-points) and 63 s (144 k-points, bands at 4 k-points) on 16 vCPUs (AMD EPYC).", "HSE06 single point (9 atoms, 144 k-points): 33 s on 16 vCPUs (AMD EPYC).", "HSE06+SOC single point with band energies (9 atoms, 25 k-points, bands at 3 k-points): 2.5 min on 16 vCPUs (AMD EPYC).", "Together these used 71 vCPU-minutes."]}}